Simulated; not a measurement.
{"formula": "RbPSe6", "space_group": "Pca2_1", "property": "the band gap in LAK, TASK, mTASK or HLE17, semilocal stand-ins for a hybrid", "method": {"name": "a meta-GGA made for gaps, starting from the crystal as relaxed in r²SCAN+rVV10", "program": "VASP 6.6.1", "settings": {"functional": "HLE17"}, "run_in": "HLE17", "in_general": "Each meta-GGA is self-consistent on the ground state's structure and magnetic order, without spin–orbit coupling. Against measured gaps, our mean signed errors for s–p semiconductors and for insulators over 4.5 eV were: TASK +0.1 and −0.5 eV, mTASK +0.4 and +0.5, LAK −0.2 and −2.4, HLE17 −0.3 and −1.7, and r²SCAN −0.6 and −2.5. All were low for oxides with empty d shells, and TASK averaged −0.7 in oxides and fluorides. VASP gives the levels, and our own scripts find the band edges. Any check in GPAW calls Libxc through a wrapper of our own for LAK and HLE17, and makes some of its PAW files afresh.", "caveats": ["HLE17's authors scaled its exchange and correlation empirically, partly to match semiconductors' measured band gaps, and this crystal may have been among those used."]}, "structure": {"cell": {"a": 11.792, "b": 6.852, "c": 11.414}, "sites": [["Rb", "4a", 0.1317, 0.185, 0], ["P", "4a", 0.1659, 0.7714, 0.3091], ["Se", "4a", 0.0833, 0.6735, 0.1348], ["Se", "4a", 0.1051, 0.2559, 0.6889], ["Se", "4a", 0.1246, 0.0749, 0.3384], ["Se", "4a", 0.1297, 0.9327, 0.6098], ["Se", "4a", 0.1354, 0.5629, 0.4477], ["Se", "4a", 0.1456, 0.7352, 0.7798]], "relaxed_in": "r²SCAN+rVV10", "starting_structure": "a measured one from the Crystallography Open Database"}, "values": {"band_gap_in_HLE17_in_eV": 2.02, "excess_of_the_least_direct_gap_over_the_band_gap_in_HLE17_in_eV": 0.01}, "notes_on_the_results": {"notes": ["Band gap in HLE17, by VASP, on the structure that r²SCAN+rVV10 gave: 2.02 eV, indirect, from a point near k = (0.2, 0.09, 0.02) to the zone-boundary point k = (0.5, 0, 0). At their nearest, the two edges' k-points lie 0.18 Å⁻¹ apart. The least direct gap is 2.03 eV, at a point near k = (0.34, 0.09, 0.03). Here k is in the reciprocal axes of the conventional cell.", "Band gap in r²SCAN+rVV10 itself, by our DFT code in the ground state: 2.11 eV, indirect, from a point near k = (0.5, 0.09, 0.27) to the zone-boundary point k = (0.5, 0, 0)."]}, "run_times": {"this_calculation": ["VASP, HLE17 ground state and band-edge search (32 atoms, 12 k-points): 47 min on 16 vCPUs (AMD EPYC)."]}}